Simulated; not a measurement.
{"formula": "Ba3Sb2(PO4)4", "space_group": "C2/c", "property": "Mössbauer parameters", "of": {"nucleus": "121Sb"}, "method": {"name": "r²SCAN", "program": "dft", "known_error": "In our tests its isomer shifts missed 16 measured ones by 0.5 mm/s on average, and its quadrupole couplings missed 83 measured ones of various elements, three of them Sb's, by 10% in the median."}, "notes": ["The parameters are for atoms at rest. Velocities are for the γ ray of 37.13 keV. The coupling is eQVzz, for the ground level's tabulated quadrupole moment Q of −543 mb (Stone, IAEA, INDC(NDS)-0833, 2021).", "The isomer shift is against InSb, from the density at the nucleus by a straight line that is fitted to the measured shifts of 16 sites. In our tests that line put InSb itself at +0.47 mm/s, and not at zero. How well it ranks similar crystals hasn't been tested.", "Spin–orbit coupling is left out, which can move the gradients at and beside Sb. In our tests it moved some heavy elements' by next to nothing, and Bi's in Bi₂Se₃ by over half.", "The remaining notes are on the crystal's structure and ground state.", "The gap in r²SCAN is typically 20 to 30% too narrow, by our tests."], "structure": {"cell": {"a": 20.6, "b": 8.521, "c": 8.96, "beta": 108.05}, "sites": [["Ba", "4e", 0, 0.039, 0.25], ["Ba", "8f", 0.2163, 0.0669, 0.7736], ["Sb", "8f", 0.0853, 0.4603, 0.6968], ["P", "8f", 0.1171, 0.2065, 0.0091], ["P", "8f", 0.144, 0.3073, 0.4483], ["O", "8f", 0.0667, 0.3076, 0.3778], ["O", "8f", 0.08, 0.0707, 0.0585], ["O", "8f", 0.0856, 0.3669, 0.0397], ["O", "8f", 0.1028, 0.2034, 0.8282], ["O", "8f", 0.163, 0.3615, 0.6255], ["O", "8f", 0.169, 0.4443, 0.359], ["O", "8f", 0.1807, 0.1559, 0.446], ["O", "8f", 0.1938, 0.2018, 0.0918]], "relaxed_in": "r²SCAN", "starting_structure": "a calculated one from the Open Quantum Materials Database"}, "values": {"sites": {"Sb": {"isomer_shift_mm_per_s": -6.29, "quadrupole_coupling_mm_per_s": 15.04, "Vzz_1e21_V_per_m2": -34.3, "asymmetry": 0.2, "Vzz_axis": "at 65° to its shortest bond (to O)"}}}, "ground_state": {"method": "r²SCAN", "program": "dft", "energy_above_hull_meV_per_atom": 0, "magnetic_order": "none"}, "notes_on_the_results": {"notes": ["By Löwdin's projections, Sb's valence shell holds 1.75 s and 1.69 p electrons, of which the p orbital along the axis of Vzz holds 0.75 electrons, and the two across it 0.47 each on average. These counts move charge from anions to cations, so they compare only between sites with like neighbours, and to about 0.03 electron. In our tests such counts followed large changes of a gradient, but not always those of about 10%. In a few test crystals an s electron was worth about −19 mm/s of shift, and a p electron +1."]}, "run_times": {"this_property": ["r²SCAN single point with electric field gradients (50 atoms, 60 k-points): 26 s on 16 vCPUs (AMD EPYC).", "r²SCAN single point (50 atoms, 60 k-points): 65 s on 16 vCPUs (AMD EPYC).", "Together these used 24 vCPU-minutes."]}}